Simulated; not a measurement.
{"formula": "YCu3Zn", "space_group": "I4mm", "property": "orbital make-up of the electronic states", "method": {"name": "r²SCAN, with Löwdin's projections of the states", "program": "our DFT code", "known_error": "In our tests on 61 crystals, our DFT code and VASP agreed within 0.05 eV on a centre and 1 point on a share nine times in ten, but another choice of orbitals often changes a share by 10 to 60% of itself, and typically moves a centre by 0.1 eV, or by 0.3 for an early metal's d and 0.7 for a metal's p."}, "notes": ["Our DFT code projects the states on free atoms' orbitals, made orthogonal by Löwdin's method, and our own script averages over energy, so counts and shares are approximate.", "A shell's centre is the mean energy of the middle 80% of its filled states, over all its element's atoms, and its marks are the means around their 10% and 90% points. Its count includes its share of the bonds, so a formally empty shell has one too.", "In our tests against measurement (in arXiv:1505.05245 and arXiv:2007.11150), r²SCAN put the d states of Zn and Cd 1.6 to 3.2 eV too high.", "Energies are from the Fermi level, and states are counted down to −12 eV, or −17 for Y 4d and Zn 3d. A shell may have gaps between its marks, so its centre is a mean and needn't be a level. Weight in a distant band can pull a mark far out, and the centre too.", "Densities of states are of both spins, and are converged to about 5%, except beside narrow peaks and in dips. Those at the Fermi level are averaged over about 0.1 eV, so beside a steep edge they take in its tail.", "The d shell of Y is wide enough to take in part of the neighbours' states, so its weight in the filled states and at the Fermi level can be too high."], "caution": "Some of these results are doubtful; see the notes after them.", "structure": {"cell": {"a": 3.883, "c": 10.689}, "sites": [["Y", "2a", 0, 0, 0], ["Cu", "2a", 0, 0, 0.3955], ["Cu", "4b", 0, 0.5, 0.2594], ["Zn", "2a", 0, 0, 0.6219]], "relaxed_in": "r²SCAN", "starting_structure": "a calculated one from the Alexandria database"}, "values": {"filled_shells": {"Y 4d": {"electrons_per_atom": 2.3, "centre_eV": -2.36, "lower_mark_eV": -5.6, "upper_mark_eV": -0.3}, "Cu 3d": {"electrons_per_atom": 9.8, "centre_eV": -3.13, "lower_mark_eV": -4.1, "upper_mark_eV": -2.2}, "Zn 3d": {"electrons_per_atom": 9.9, "centre_eV": -7.52, "lower_mark_eV": -7.6, "upper_mark_eV": -7.3}}, "states_at_the_fermi_level_per_eV_per_atom": 0.49, "mean_states_per_eV_per_atom_in_ranges_from_the_fermi_level": {"−1.5 to 0 eV": 0.42, "−0.3 to 0 eV": 0.47, "0 to 0.3 eV": 0.51, "0 to 1.5 eV": 0.55}, "shares_at_the_fermi_level_percent": {"Y 4d": 40, "Cu 3d": 13, "the rest": 47}, "states_at_the_fermi_level_per_eV_per_atom_of_its_element": {"Y 4d": 0.97, "Cu 3d": 0.11, "Zn 3d": 0.011}}, "ground_state": {"method": "r²SCAN", "program": "our DFT code", "energy_above_hull_meV_per_atom": 90, "magnetic_order": "none"}, "notes_on_the_results": {"notes": ["Within 1.5 eV of the Fermi level the density of states, per eV and atom and averaged over about 0.1 eV, is highest (0.63) at +1.15 eV. Within 1.5 eV of the Fermi level it is lowest (0.24) at −1.05 eV.", "The rest of the states lies in shells that aren't named, such as most elements' outer s, or in no orbital, as between the atoms. At the Fermi level it is so large that the named shells are a poor description. Most metals' empty p shells aren't projected on, so their neighbours' counts and shares take in part of that weight."]}, "run_times": {"this_property": ["Our DFT code, r²SCAN single point with density of states (5 atoms, 10×10×10 k-mesh, 18×18×18 k-mesh for the density of states): 86 s on 4 vCPUs (Intel Xeon)."]}}